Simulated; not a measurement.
{"formula": "ZnS", "space_group": "F-43m", "property": "point defect", "of": {"defect": "Si on S's site"}, "method": {"name": "HSE06 supercell at one k-point, with the atoms relaxed from where r²SCAN left them after a search in PBEsol, and corrected for its size, with r²SCAN's changes of energy in a larger supercell of 128 atoms", "program": "VASP 6.6.1, with our DFT code for the band gap and the permittivities, and pydefect 0.10.1 for the correction", "known_error": "This sort of defect wasn't checked systematically, but donors' levels deeper than 0.1 eV were 0.3 eV from measured ones on average, and anion vacancies' 0.5 eV; those tests had no larger supercell and no relaxation in the hybrid. This method failed a later check on impurities of many sorts, though it would have passed without the cases in Ge. It missed 11 of 52 measured levels, and we allowed at most a fifth. With each missed one put at a band edge, it was off by 17% of the gap on average, and a guess of mid-gap by 24%. That leaves out 54 more, which it hadn't settled or hadn't been run for. Of the 33 in hosts other than Ge it missed 2, and was off by 9%, against that guess's 24%."}, "notes": ["VASP then relaxed the perfect cell and eight of the defect's structures in HSE06, on the same lattice. The perfect cell's atoms hardly moved. The valence-band top is the perfect cell's highest level, moved by r²SCAN's step from its k-point to the true top, and the gap of 3.4 eV is HSE06's by our DFT code.", "The remaining notes are on the crystal's structure and ground state.", "The gap in r²SCAN is typically 20 to 30% too narrow, by our tests."], "caution": "Some of these results are doubtful; see the notes after them.", "structure": {"cell": {"a": 5.39}, "sites": [["Zn", "4a", 0, 0, 0], ["S", "4c", 0.25, 0.25, 0.25]], "relaxed_in": "r²SCAN", "starting_structure": "a measured one from the Crystallography Open Database"}, "values": {"host_band_gap_eV": 3.37, "stable_charges": null, "transition_levels": [{"charges": "+4/+3", "above_valence_band_eV": 0.71, "below_conduction_band_eV": 2.66}, {"charges": "+3/+1", "above_valence_band_eV": null, "below_conduction_band_eV": null}, {"charges": "+1/0", "above_valence_band_eV": 1.18, "below_conduction_band_eV": 2.19}, {"charges": "0/-1", "above_valence_band_eV": 1.82, "below_conduction_band_eV": 1.55}, {"charges": "-1/-2", "above_valence_band_eV": 2.68, "below_conduction_band_eV": 0.7}], "capture_of_a_carrier": {"charge_before": -1, "captures": "hole", "zero_phonon_line_eV": 1.82, "relaxation_energy_eV": 0.47, "mean_phonon_energy_meV": 24, "huang_rhys_factor": 19.3, "classical_barrier_to_nonradiative_capture_eV": 0.98, "emission_peak_if_radiative_eV": 1.35, "emission_width_at_300_K_eV": 0.38}}, "ground_state": {"method": "r²SCAN", "program": "our DFT code", "energy_above_hull_meV_per_atom": 0, "magnetic_order": "none"}, "notes_on_the_results": {"notes": ["Charges from +4 to −2 were calculated, in a supercell of 54 atoms whose images lie 11.4 Å apart. There, at one mean-value k-point, away from Γ, VASP relaxed 26 defect structures with PBEsol, and then, with r²SCAN, the best at each charge that the defect held. A relaxation stops, often at its first step in the second functional, once it is predicted to gain under 4 meV more in the first or 8 meV in the second, and that gain is counted. One that runs out of steps may have up to 50 meV left. The size correction (after Kumagai and Oba) uses a static permittivity of 8.5.", "The study in r²SCAN has these doubts. The closed shell at a charge of +2 came out unstable beside a stable open one, from whose structure it wasn't started. So a lower form or spin of it may have been missed, and its energy and levels aren't settled. The hybrid started only from its structures, so a level beside a charge of +2 isn't settled here either.", "With r²SCAN, VASP also relaxed the states that are stable or nearly so in a larger supercell, of 128 atoms whose images lie 15.2 Å apart, and corrected them likewise. That changed their energies by −0.09 eV at +4, −0.05 eV at +3, +0.02 eV at +2, −0.03 eV at +1, +0.11 eV at 0, +0.05 eV at −1 and −0.08 eV at −2. HSE06 wasn't run in that cell, and its energies at those charges are given the same changes. A still larger cell might move a level by up to as much again, either way.", "As the Fermi level rises through the gap, the defect's charge seems to go from +4 to +3, then +1, then 0, then −1, then −2. (+4/+3) lies 0.71 eV above the valence-band top and 2.66 eV below the conduction-band bottom. (+3/+1) isn't settled, and came out 0.73 eV above the valence-band top and 2.64 eV below the conduction-band bottom. It takes more than one electron at once (negative U), and there the charge +2 lies 0.27 eV higher. (+1/0) lies 1.18 eV above the valence-band top and 2.19 eV below the conduction-band bottom. (0/−1) lies 1.82 eV above the valence-band top and 1.55 eV below the conduction-band bottom. (−1/−2) lies 2.68 eV above the valence-band top and 0.70 eV below the conduction-band bottom.", "Counting from the valence-band top, the study from r²SCAN's energies, in the same gap, has (+4/+3) at 0.57 eV; (+3/+1) at 0.59 eV; (+1/0) at 1.08 eV; (0/−1) at 1.76 eV; (−1/−2) at 2.64 eV. Not all of that study's levels are settled.", "At a charge of −2, it has 4 Zn at 2.26 Å, where S had 4 Zn at 2.33 Å. At a charge of −1, with one unpaired electron and 66% of the atoms' spin on one Si and two Zn, it has 4 Zn at 2.29 to 2.38 Å, where S had 4 Zn at 2.33 Å. At a charge of 0, with two unpaired electrons and 38% of the atoms' spin on one Si, it has 4 Zn at 2.35 to 2.50 Å, where S had 4 Zn at 2.33 Å. At a charge of +1, with three unpaired electrons and 43% of the atoms' spin on one Si, it has 4 Zn at 2.55 Å, where S had 4 Zn at 2.33 Å. At a charge of +3, with one unpaired electron and 44% of the atoms' spin on one Si, it has 2 S at 2.23 to 2.26 Å and 2 Zn at 2.56 Å, where S had 4 Zn at 2.33 Å (of which 2 Zn are now 2.91 to 4.41 Å away), and lies 1.6 Å off the site.", "At a charge of +2 it can rearrange, but the best such structure that was found misses being stable by 0.27 eV where it comes nearest: it has 1 S at 2.16 Å and 2 Zn at 2.44 to 2.57 Å, where S had 4 Zn at 2.33 Å (of which 2 Zn are now 2.67 Å away), and lies 0.7 Å off the site, and one S atom has moved 1.0 Å towards the defect's site.", "The defect's own relaxation in HSE06 gained 0.01 eV at +4, 0.01 eV at +3, 0.03 eV at +2, 0.03 eV at +1, 0.01 eV at 0, 0.01 eV at −1 and 0.00 eV at −2.", "At a charge of −1 the defect can capture a hole from the valence-band top, which frees 1.82 eV. The atoms then move, by 3.8 amu^½ Å in mass-weighted distance, and give 0.47 eV to phonons, so the emission peaks at 1.35 eV. Of that relaxation, 0.13 eV is the correction for the cell's size, mostly for the ions' polarisation beyond it. The motion and its forces are only those within the cell. By the forces that set off that motion, the phonons' mean energy is 24 meV, and so the Huang–Rhys factor is 19. That makes the band 0.25 eV wide at half its height in the cold, and 0.38 eV at 300 K. The two states' parabolas cross 0.98 eV up, which is the classical barrier to capture without light. Any error in HSE06's gap passes into these energies. Stiff modes rule the phonons' mean energy, so the Huang–Rhys factor is a lower bound. In our one test, HSE06 put the emission of C in GaN 0.6 eV too low.", "No charge more positive than +4 was calculated, though it may reach one, so a level may be missing. Each charge's spin was chosen at a k-point that splits degenerate levels, and in PBEsol unless another came close there, so a higher one may be the true one. Only the nearest neighbours are listed, so longer bonds may be left out.", "In r²SCAN another spin lay about as low at a charge of +1. The hybrid wasn't run with that spin, so such a charge may be more stable than it seems here.", "HSE06 often makes so wide a gap too narrow, by a few tenths of an eV or, in the widest, by over 2 eV, so levels may lie further from one edge or both than is given, and one just inside the true gap may be missed.", "This defect has no settled list of stable charges in r²SCAN, HSE06 or DD-RSH-CAM, so the functionals aren't compared on those, or on whether it has donor or acceptor levels. Of the levels that can be compared, (+1/0) differs most: r²SCAN, HSE06 and DD-RSH-CAM put it 32%, 35% and 42% of the way up their gaps, and differ by 10% of the gap. Levels that aren't settled in r²SCAN, HSE06 or DD-RSH-CAM are left out of this comparison, and the functionals may differ more on those. These results aren't independent: each hybrid starts from r²SCAN's structures and spins and tries no other charge, and r²SCAN takes HSE06's band edges.", "Across a series of dopants on S's site in this crystal, r²SCAN, HSE06 and DD-RSH-CAM mostly agree on the trend of the levels that all three give as values. Among 5 dopants, 12 pairs of those levels have the same charges and lie at least 5% of the gap apart in some functional, and all three put 11 of these pairs in the same order. That leaves out any level that one of them doesn't settle, on which they may agree less."]}, "run_times": {"this_property": ["Our DFT code, r²SCAN single point (2 atoms, 6×6×6 k-mesh): 4 s on 4 vCPUs (AMD EPYC).", "Our DFT code, HSE06 single point (2 atoms, 6×6×6 k-mesh): 4 s on 16 vCPUs (AMD EPYC).", "Our DFT code, r²SCAN single point with band energies (2 atoms, 432 k-points, bands at 4 k-points): 3 s on 4 vCPUs (AMD EPYC).", "Our DFT code, r²SCAN DFPT Γ-point phonons, permittivity and Born charges with their ground state (2 atoms, 7×7×7 k-mesh, further k-points of its own for the field's response): 7 s on 4 vCPUs (AMD EPYC).", "pydefect, finite-size charge corrections, 51 runs: 2 to 5 s each on 4 vCPUs, summing to 2.0 min.", "Its runs, timed or not, include those on the perfect crystal, and the semilocal search for the defect's structures."]}}